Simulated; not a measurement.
{"formula": "ScNiSb", "space_group": "F-43m", "property": "point defect", "of": {"defect": "interstitial H"}, "method": {"name": "DD-RSH-CAM supercell at one k-point, with the atoms held where r²SCAN left them after a search in PBEsol, and corrected for its size", "program": "VASP 6.6.1, with our DFT code for the band gap and the permittivities, and pydefect 0.10.1 for the correction", "known_error": "Hydrogen's levels were 0.13 eV from measured ones on average in eight semiconductors."}, "notes": ["Charges from +1 to −1 were calculated, in a supercell of 48 atoms whose images lie 10.5 Å apart. There, at one mean-value k-point, away from Γ, VASP relaxed eleven defect structures with PBEsol, and then, with r²SCAN, the best at each charge that the defect held. A relaxation stops, often at its first step in the second functional, once it is predicted to gain under 4 meV more in the first or 8 meV in the second, and that gain is counted. One that runs out of steps may have up to 50 meV left. The size correction (after Kumagai and Oba) uses a static permittivity of 21.", "This method can miss carriers that trap themselves on low-spin Co in its oxides, so it may miss one on Ni here, and a shallow level may in truth be deep.", "Only its likeliest places were calculated, so a lower one may have been missed. Only the nearest neighbours are listed, so longer bonds may be left out."], "caution": "Some of these results are doubtful; see the notes after them.", "structure": {"cell": {"a": 6.077}, "sites": [["Sc", "4a", 0, 0, 0], ["Ni", "4c", 0.25, 0.25, 0.25], ["Sb", "4b", 0.5, 0.5, 0.5]], "relaxed_in": "r²SCAN", "starting_structure": "a calculated one from the Materials Project"}, "values": {"host_band_gap_eV": 0.1, "stable_charges": [1, 0], "transition_levels": [{"charges": "+1/0", "above_valence_band_eV": 0.08, "below_conduction_band_eV": 0.03, "kind": "shallow donor"}]}, "ground_state": {"method": "r²SCAN", "program": "our DFT code", "energy_above_hull_meV_per_atom": 0, "magnetic_order": "none"}, "notes_on_the_results": {"notes": ["VASP then ran DD-RSH-CAM on two of the defect's structures and on the perfect cell, with the atoms held. Those are the states that were stable in r²SCAN or might become so, and the hybrid hasn't tested any other charge. The valence-band top is the perfect cell's highest level, moved by r²SCAN's step from its k-point to the true top, and the gap of 0.1 eV is DD-RSH-CAM's by our DFT code. These values leave out spin–orbit coupling, which narrows the ground state's gap by 0.03 eV. DD-RSH-CAM's share of exact exchange falls from 100% at short range to 6% at long range, which is the inverse of the crystal's electronic permittivity, and is half way between at 0.4 Å. Where a band edge is made of d levels whose shell isn't full, DD-RSH-CAM's gap can be far too wide: by 1 to 3 eV in the monoxides from MnO to NiO (Liu et al., 2020, J. Phys.: Condens. Matter 32, 015502). In our tests it is 0.7 eV too wide in TiO₂, whose shell is empty, and in LiCoO₂, whose cobalt has no moment, it is 6.5 eV where HSE06 gives 4.2.", "As the Fermi level rises through the gap, the defect's charge goes from +1 to 0. (+1/0) is shallow: no deeper state of its electron was found, and a hydrogen-like model with a calculated band mass of 0.8 free-electron masses binds it by roughly 0.025 eV. No negative state was found to be stable in the gap (though the crossing (+1/−1) lies only 0.11 eV inside the conduction band).", "Counting from the valence-band top, the study from r²SCAN's energies, in HSE06's gap of 0.4 eV, has (+1/−1) at 0.33 eV. That puts (+1/−1) 0.06 eV below HSE06's conduction-band bottom.", "At a charge of +1, it has 1 Ni at 1.52 Å.", "A shallow level's depth isn't the hybrid's own, since the model takes its mass and permittivity from the study in r²SCAN. The level (+1/0) lies so near the valence-band top that the charge +1 may not be stable.", "The remaining notes are on the crystal's structure and ground state.", "Without spin–orbit coupling, a narrow gap in r²SCAN of a compound of Sb, Te, Hg or Tl can be too wide as well as too narrow."]}, "run_times": {"this_property": ["Our DFT code, r²SCAN DFPT permittivity and Born charges with their ground state (3 atoms, 7×7×7 k-mesh, further k-points of its own for the field's response): 12 s on 4 vCPUs (AMD EPYC).", "Our DFT code, RPA@r²SCAN dielectric matrix at one q-point with its ground state (3 atoms, 2×2×2 k-mesh, 504 empty bands, 150 eV screening cutoff): 3 s on 4 vCPUs (AMD EPYC).", "Our DFT code, DD-RSH-CAM single point (3 atoms, 7×7×7 k-mesh): 11 s on 16 vCPUs (AMD EPYC).", "Our DFT code, DD-RSH-CAM's screened stand-in single point with band energies (3 atoms, 7×7×7 k-mesh, bands at 2 k-points): 49 s on 16 vCPUs (AMD EPYC).", "Our DFT code, r²SCAN single point (3 atoms, 6×6×6 k-mesh): 3 s on 4 vCPUs (Intel Xeon Platinum 8488C).", "Our DFT code, HSE06 single point with band energies (3 atoms, 7×7×7 k-mesh, bands at 2 k-points): 16 s on 16 vCPUs (AMD EPYC).", "Our DFT code, r²SCAN single point with band energies (3 atoms, 7×7×7 k-mesh, bands at 4 k-points): 9 s on 4 vCPUs (AMD EPYC).", "Our DFT code, r²SCAN DFPT Γ-point phonons, permittivity and Born charges with their ground state (3 atoms, 7×7×7 k-mesh, further k-points of its own for the field's response): 14 s on 4 vCPUs (AMD EPYC).", "pydefect, finite-size charge corrections, 13 runs: 2 to 4 s each on 4 vCPUs, summing to 34 s.", "Its runs, timed or not, include those on the perfect crystal, and the semilocal search for the defect's structures."]}}